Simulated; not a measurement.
{"title": "On SrF₂(111), one Sr atom takes 2 CO", "sort": "ligand addition", "process": "A model of a step in thermal atomic layer etching. Materials and reagents are varied systematically, so this pair needn't be a known or workable etch.", "surface": "SrF₂(111). The reacting atom is one of the top Sr atoms, chosen for its low coordination. It starts with 7 F as neighbours, of which no F is terminal.", "notation": "Each energy is that of its equation's right side less the left, so it's negative where energy is released. What isn't in square brackets is a gas.", "series": [{"series": "On fluorides and fluorinated surfaces, a metal atom takes 2 CO", "what_changes": "the surface", "here": "SrF₂(111)"}, {"series": "On the (111) face of a fluorite difluoride, a metal atom takes 2 CO", "what_changes": "the compound", "here": "SrF₂"}, {"series": "On SrF₂(111), one Sr atom takes 2 of a neutral base", "what_changes": "the ligand", "here": "CO"}, {"series": "On SrF₂(111), one Sr atom takes one CO after another", "what_changes": "their number", "here": 2}], "method": {"slab": "The slab was cut from the crystal, at r²SCAN+rVV10's lattice, as a stoichiometric and nonpolar one whose ending the learned potential PET-MAD chose. Both its sides were relaxed in r²SCAN+rVV10 before its lowest atoms were held. For this record DFT relaxed all but the 18 held atoms of the slab's 81 (Sr₂₇F₅₄), in a periodic cell of 12.23 by 12.23 Å at 60° (1.29 nm²) that is 27.5 Å high.", "dft": "Plane-wave PAW DFT in our DFT code, with a cutoff of 570 eV (around which the plane waves fade out), the Γ point alone, Gaussian smearing of 0.02 eV and a dipole correction. Each gas is one molecule in a box, at the same cutoff. Structures were converged on r²SCAN+rVV10's own forces, to 0.03 eV/Å unless a doubt says otherwise, by our optimiser, in which a learned potential only chooses the next point. Each energy is then a single point with a search for lower electronic states, magnetic ones included. The values in HSE06-D3(BJ), rev-vdW-DF2, RPBE and ωB97M-V are such single points on r²SCAN+rVV10's structures, and not those methods' own minima or saddles. RPBE has no dispersion term, so can put a state that dispersion binds, as it does a large adsorbed molecule, far too high.", "search": "Each changed surface was searched with the potential PET-MAD-S 1.6, learned from r²SCAN without spin, with D3(BJ) added, in 144 to 480 relaxations from random starts, short hot dynamics, ligands placed anew and hops of anions. Only forms in which every ligand is whole and bonded to the reacting atom, and no other metal atom has moved by over 1.6 Å, were counted. Those counts include a deeper search, from new starts and with more moves of anions, for the surface with 2 CO on its Sr atom and the surface without its Sr atom and 2 F. The vacancy was also searched without the limit on moves, which gained 0.1 eV at most. Molecules' shapes and spins were searched with the learned potential OrbMol-v2. DFT relaxed the lowest one or few of each, and its own lowest is given. A lower form may exist.", "crystal": "The bulk crystal is SrF₂ in the space group Fm-3m, relaxed in r²SCAN+rVV10, with a 6×6×6 mesh of k-points."}, "known_errors": ["This sort of step hasn't been checked against measurements on surfaces.", "A search with twice the effort and another seed led DFT to a form of one of the changed surfaces over 0.1 eV lower in 11 of 46 repeated cases (by up to 1.33 eV). Those repeats were made without any deeper search. On halides, slabs with 1.5 to 2.1 times the atoms changed 12 cases' energies by 0.076 eV on average (2.1% of their mean size), and by at most 0.22. VASP, on the same structures and where it found the same total moments, changed 26 cases' energies by 0.035 eV on average (1.3% of their mean size), and by at most 0.18. A finer k-mesh changed 24 cases' energies by 0.007 eV on average (0.2% of their mean size), and by at most 0.08.", "With two or more ligands on the atom, one search alone can miss a far lower form. ", "Molecules and crystals passed our check of the changes between like cases, against measured or tabulated enthalpies, which include the vibrations that these energies lack. r²SCAN+rVV10's mean errors, with their shares of the enthalpies' mean size, were 0.17 eV (5%) for 19 sublimations of halides, 0.10 eV (9%) for 13 gaseous dimers and adducts, 0.31 eV (33%) for 9 gas reactions that each exchange two to four F for Cl (half of it from InF₃ alone) and 0.33 eV (35%) for 4 reactions that form gaseous acetylacetonates. In the first two groups its values mostly lie above the enthalpies. On r²SCAN+rVV10's structures the four shares were 4, 8, 50 and 52% in HSE06-D3(BJ); 11, 10, 39 and 46% in rev-vdW-DF2; 43, 42, 41 and 53% in RPBE; 4, 5, 35 and 24% in ωB97M-V.", "Energies are electronic ones, extrapolated to no smearing, with no zero-point, thermal or entropy terms and no spin–orbit coupling. They hold for this slab and coverage, and the slab's size wasn't varied for this case.", "These are differences between minima. No barrier was calculated, nor any decomposition of the ligands, and each gas is the one written molecule, though some would condense or form larger ones."], "values": [{"quantity": "energy to take up the last ligand", "definition": "[the surface with 1 CO on its Sr atom] + CO → [the surface with 2 CO on its Sr atom]", "eV": {"r²SCAN+rVV10": 1.67, "HSE06-D3(BJ)": 1.66, "rev-vdW-DF2": 1.62, "RPBE": 1.62, "ωB97M-V": 1.77}, "agreement": "The 4 methods with dispersion agree on the sign, and span 0.15 eV, or 9% of r²SCAN+rVV10's value. RPBE, without dispersion, has the same sign as r²SCAN+rVV10."}, {"quantity": "energy for the atom to leave with its ligands", "definition": "[the surface with 2 CO on its Sr atom] → [the surface without its Sr atom and 2 F] + SrF₂(CO)₂", "eV": {"r²SCAN+rVV10": 4.65, "HSE06-D3(BJ)": 4.64, "rev-vdW-DF2": 4.17, "RPBE": 3.06, "ωB97M-V": 4.77}, "agreement": "The 4 methods with dispersion agree on the sign, and span 0.60 eV, or 13% of r²SCAN+rVV10's value. RPBE, without dispersion, has the same sign as r²SCAN+rVV10."}, {"quantity": "energy for the atom to leave as its plain halide", "definition": "[the starting surface] → [the surface without its Sr atom and 2 F] + SrF₂", "eV": {"r²SCAN+rVV10": 6.8, "HSE06-D3(BJ)": 6.65, "rev-vdW-DF2": 6.22, "RPBE": 5.05, "ωB97M-V": 6.88}, "agreement": "The 4 methods with dispersion agree on the sign, and span 0.66 eV, or 10% of r²SCAN+rVV10's value. RPBE, without dispersion, has the same sign as r²SCAN+rVV10."}, {"quantity": "energy of the whole removal from this site", "definition": "[the starting surface] + 2 CO → [the surface without its Sr atom and 2 F] + SrF₂(CO)₂", "eV": {"r²SCAN+rVV10": 6.1, "HSE06-D3(BJ)": 6.06, "rev-vdW-DF2": 5.6, "RPBE": 4.65, "ωB97M-V": 6.33}, "agreement": "The 4 methods with dispersion agree on the sign, and span 0.73 eV, or 12% of r²SCAN+rVV10's value. RPBE, without dispersion, has the same sign as r²SCAN+rVV10."}, {"quantity": "energy of the whole removal from the bulk crystal", "definition": "[one Sr atom's share of the bulk crystal] + 2 CO → SrF₂(CO)₂", "eV": {"r²SCAN+rVV10": 3.94, "HSE06-D3(BJ)": 3.99, "rev-vdW-DF2": 3.58, "RPBE": 2.89, "ωB97M-V": 4.09}, "agreement": "The 4 methods with dispersion agree on the sign, and span 0.51 eV, or 13% of r²SCAN+rVV10's value. RPBE, without dispersion, has the same sign as r²SCAN+rVV10."}], "notes": ["In the search for the surface with 2 CO on its Sr atom, the learned potential met a form 1.99 eV below its own lowest, in which a ligand was no longer bonded to the reacting atom, and which DFT didn't calculate. That form was passed over, so the state may be metastable.", "In r²SCAN+rVV10 the last CO's uptake costs energy. Only forms that hold it on this Sr atom were counted, so that state may be a forced one, whose energy includes the cost of opening the site, or a lower form was missed."], "states": {"about": "All of these are r²SCAN+rVV10's, unless a key names another method. An atom's number is its place in the cell, and a bonded neighbour is any atom within about 1.3 times the sum of the covalent radii. A slab's gap and edges are those of the whole thin slab at its k-points, surface states and underside included, so they aren't the material's own. Where a molecule has no bound empty level, its LUMO is a state of its box. The dipole is the whole cell's, and is positive where its positive end is on top. Numbers differ from state to state. Positions are those of the reacting atom, its ligands and their bonded neighbours, or of the atoms around a vacancy, with the vacuum along +z.", "each": [{"state": "the starting surface", "formula": "Sr₂₇F₅₄", "bonded_neighbours_Å": {"Sr21": "F45 2.47, F70 2.49, F71 2.49, F65 2.49, F43 2.50, F63 2.50, F44 2.50"}, "bonds_that_tie_it_to_the_surface_Å": {"Sr21": [2.47, 2.49, 2.49, 2.49, 2.5, 2.5, 2.5]}, "bader_charges_e": {"Sr21": 1.72}, "gap_eV": {"r²SCAN+rVV10": 7.2, "HSE06-D3(BJ)": 8.32}, "band_edges_from_the_vacuum_eV": {"r²SCAN+rVV10": {"highest_filled": -8.15, "lowest_empty": -0.95}, "HSE06-D3(BJ)": {"highest_filled": -9.22, "lowest_empty": -0.9}}, "dipole_e_Å": 0.0, "positions_Å": "Sr21 10.19 3.53 13.45; F43 10.19 1.17 12.61; F44 12.23 4.70 12.61; F45 10.19 3.53 10.98; F63 8.15 4.70 12.61; F65 12.23 2.35 14.26; F70 10.19 5.88 14.25; F71 8.15 2.35 14.26"}, {"state": "the surface with 1 CO on its Sr atom", "formula": "Sr₂₇COF₅₄", "bonded_neighbours_Å": {"Sr21": "F45 2.50, F71 2.50, F63 2.50, F70 2.50, F43 2.50, F44 2.50, F65 2.52, C82 2.98"}, "bonds_that_tie_it_to_the_surface_Å": {"Sr21": [2.5, 2.5, 2.5, 2.5, 2.5, 2.5, 2.52]}, "ligands'_bonds_to_metal_atoms_Å": ["CO: C82–Sr21 2.98"], "rise_from_its_starting_place_Å": 0.02, "bader_charges_e": {"Sr21": 1.72, "C82": 1.2, "sum over the ligands": 0.01}, "gap_eV": {"r²SCAN+rVV10": 6.07, "HSE06-D3(BJ)": 7.71}, "dipole_e_Å": 0.06}, {"state": "the surface with 2 CO on its Sr atom", "formula": "Sr₂₇C₂O₂F₅₄", "other_starts_relaxed_by_dft_lie_higher_by_eV": [0.35, 0.35, 0.35, 0.37], "bonded_neighbours_Å": {"Sr21": "F63 2.42, F40 2.48, F71 2.49, F53 2.50, F65 2.54, F43 2.65, F44 2.69, C82 2.94"}, "bonds_that_tie_it_to_the_surface_Å": {"Sr21": [2.42, 2.48, 2.49, 2.5, 2.54, 2.65, 2.69]}, "ligands'_bonds_to_metal_atoms_Å": ["CO: C82–Sr21 2.94", "CO: C84–Sr21 3.39"], "rise_from_its_starting_place_Å": 0.58, "bader_charges_e": {"Sr21": 1.72, "C82": 1.19, "C84": 1.2, "sum over the ligands": -0.02}, "gap_eV": {"r²SCAN+rVV10": 5.25, "HSE06-D3(BJ)": 6.81}, "band_edges_from_the_vacuum_eV": {"r²SCAN+rVV10": {"highest_filled": -7.3, "lowest_empty": -2.05}, "HSE06-D3(BJ)": {"highest_filled": -8.33, "lowest_empty": -1.51}}, "dipole_e_Å": -0.44, "positions_Å": "Sr21 10.11 3.54 14.03; F40 8.10 4.73 14.85; F43 10.21 1.35 12.54; F44 12.08 4.59 12.53; F53 10.41 6.00 14.40; F63 8.68 4.38 12.26; F65 12.33 2.34 14.35; F71 8.12 2.08 14.39; C82 9.83 4.48 16.81; O83 9.45 5.18 17.60; C84 9.99 0.95 16.21; O85 9.36 0.40 16.97"}, {"state": "CO", "formula": "CO", "bader_charges_e": {"C1": 1.21}}, {"state": "the surface without its Sr atom and 2 F", "formula": "Sr₂₆F₅₂", "other_starts_relaxed_by_dft_lie_higher_by_eV": [0.28, 0.48], "bonded_neighbours_Å": {"F62": "Sr20 2.35, Sr19 2.44, Sr18 2.46", "F42": "Sr26 2.36, Sr23 2.44, Sr8 2.46", "F43": "Sr21 2.41, Sr24 2.41, Sr9 2.51", "F44": "Sr9 2.38, Sr18 2.38, Sr8 2.38", "F68": "Sr19 2.34, Sr23 2.34", "Sr20": "F62 2.35, F50 2.39, F51 2.41, F69 2.43, F52 2.46, F65 2.49", "Sr26": "F42 2.36, F50 2.38, F53 2.41, F63 2.43, F56 2.46, F65 2.48", "Sr24": "F58 2.36, F61 2.40, F43 2.41, F67 2.44, F56 2.46, F64 2.47"}, "gap_eV": {"r²SCAN+rVV10": 5.98, "HSE06-D3(BJ)": 7.01}, "dipole_e_Å": 0.24, "positions_Å": "Sr20 8.00 7.05 13.36; Sr24 8.29 14.25 13.37; Sr26 6.03 10.44 13.36; F42 4.12 11.61 12.62; F43 6.28 15.40 12.67; F44 10.20 3.54 10.73; F62 8.04 4.81 12.62; F68 7.66 2.07 14.63"}, {"state": "SrF₂(CO)₂", "formula": "SrC₂O₂F₂", "other_starts_relaxed_by_dft_lie_higher_by_eV": [0.0], "bonded_neighbours_Å": {"Sr1": "F2 2.15, F3 2.15, C4 2.87, C6 2.88"}, "bader_charges_e": {"Sr1": 1.67, "F2": -0.81, "F3": -0.81, "C4": 1.16, "C6": 1.16}, "homo_lumo_gap_eV": {"r²SCAN+rVV10": 4.81, "HSE06-D3(BJ)": 6.25}, "positions_Å": "Sr1 8.46 8.50 9.64; F2 8.91 6.83 8.37; F3 7.26 8.49 11.42; C4 9.58 9.08 12.23; O5 9.56 9.19 13.34; C6 7.66 8.44 6.88; O7 7.54 7.97 5.86"}, {"state": "SrF₂", "formula": "SrF₂", "bonded_neighbours_Å": {"Sr1": "F3 2.11, F2 2.11"}, "bader_charges_e": {"Sr1": 1.68, "F3": -0.84}}]}, "run_times": ["r²SCAN+rVV10 relaxation in our DFT code, with the learned potential PET-MAD choosing the steps, 13 runs (78 to 85 atoms): 25 to 191 s each on 16 vCPUs (AMD EPYC, Intel Xeon).", "r²SCAN+rVV10 single point in our DFT code, with a search for lower electronic states, 13 runs (78 to 85 atoms): 33 to 118 s each on 16 vCPUs (AMD EPYC, AMD EPYC 9755, Intel Xeon 6975P-C, Intel Xeon Platinum 8488C).", "search for low forms with the learned potential PET-MAD and D3(BJ), 7 runs (78 to 85 atoms): 1,041 to 2,594 s each on 16 vCPUs (AMD EPYC, Intel Xeon).", "search for low forms with the learned potential PET-MAD and D3(BJ) (81 atoms): 1,567 s on 32 vCPUs (AMD EPYC).", "rev-vdW-DF2 single point in our DFT code, with a search for lower electronic states, 5 runs (78 to 85 atoms): 29 to 42 s each on 16 vCPUs (AMD EPYC).", "RPBE single point in our DFT code, with a search for lower electronic states, 5 runs (78 to 85 atoms): 20 to 31 s each on 16 vCPUs (AMD EPYC).", "HSE06-D3(BJ) single point in our DFT code, with a search for lower electronic states, 3 runs (78 to 81 atoms): 13 to 14 s each on one H200.", "ωB97M-V single point in our DFT code, with a search for lower electronic states, 2 runs (78 to 81 atoms): 20 to 23 s each on one H200.", "HSE06-D3(BJ) single point in our DFT code, with a search for lower electronic states (83 atoms): 282 s on 16 vCPUs (Intel Xeon 6975P-C).", "ωB97M-V single point in our DFT code, with a search for lower electronic states (83 atoms): 864 s on 16 vCPUs (AMD EPYC).", "HSE06-D3(BJ) single point in our DFT code, with a search for lower electronic states (85 atoms): 13 s on one H100.", "ωB97M-V single point in our DFT code, with a search for lower electronic states, 2 runs (78 to 85 atoms): 22 to 29 s each on one H100.", "search for a molecule's low forms with the learned potential OrbMol-v2, 3 runs (3 to 7 atoms): 7 to 32 s each on 8 vCPUs (AMD EPYC).", "r²SCAN+rVV10 relaxation of a molecule in our DFT code, with the learned potential OrbMol-v2 choosing the steps, 4 runs (2 to 7 atoms): 11 to 124 s each on 16 vCPUs (AMD EPYC, Intel Xeon).", "r²SCAN+rVV10 single point of a molecule in our DFT code, with a search for lower electronic states, 4 runs (2 to 7 atoms): 29 to 122 s each on 8 vCPUs (AMD EPYC, AMD EPYC 9755, Intel Xeon).", "rev-vdW-DF2 single point of a molecule in our DFT code, with a search for lower electronic states, 3 runs (2 to 7 atoms): 18 to 74 s each on 8 vCPUs (AMD EPYC, Intel Xeon).", "RPBE single point of a molecule in our DFT code, with a search for lower electronic states, 3 runs (2 to 7 atoms): 10 to 42 s each on 8 vCPUs (AMD EPYC, Intel Xeon).", "HSE06-D3(BJ) single point of a molecule in our DFT code, with a search for lower electronic states, 2 runs (2 to 3 atoms): 18 to 25 s each on 8 vCPUs (AMD EPYC).", "ωB97M-V single point of a molecule in our DFT code, with a search for lower electronic states, 2 runs (2 to 3 atoms): 75 to 92 s each on 8 vCPUs (AMD EPYC).", "HSE06-D3(BJ) single point of a molecule in our DFT code, with a search for lower electronic states (7 atoms): 46 s on 16 vCPUs (Intel Xeon 6975P-C).", "ωB97M-V single point of a molecule in our DFT code, with a search for lower electronic states (7 atoms): 201 s on 16 vCPUs (AMD EPYC 9755).", "r²SCAN+rVV10 single point of the bulk crystal in our DFT code, with a search for lower electronic states (3 atoms): 4 s on 16 vCPUs (AMD EPYC).", "rev-vdW-DF2 single point of the bulk crystal in our DFT code, with a search for lower electronic states (3 atoms): 4 s on 16 vCPUs (AMD EPYC).", "RPBE single point of the bulk crystal in our DFT code, with a search for lower electronic states (3 atoms): 3 s on 16 vCPUs (AMD EPYC).", "HSE06-D3(BJ) single point of the bulk crystal in our DFT code, with a search for lower electronic states (3 atoms): 30 s on 16 vCPUs (AMD EPYC).", "ωB97M-V single point of the bulk crystal in our DFT code, with a search for lower electronic states (3 atoms): 18 s on one H200."]}